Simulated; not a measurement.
{"what": "the Al 2p and O 1s XPS lines at a defect", "defect": "Al in place of Hf", "place": "3.3 Å from the electrode's outer plane at interface 1, in the monoclinic HfO₂", "stack": "monoclinic HfO₂(010) between Mo(110) electrodes with 5.6 more O per nm²", "series": ["XPS lines: Impurities in place of the oxide's cation at interface 1, in a stack of monoclinic HfO₂(010) between Mo(110) electrodes with 5.6 more O per nm², by the element", "XPS lines: Al in place of the oxide's cation at the interface, for monoclinic HfO₂ between electrodes, by the electrode"], "model": "The clean cell has 255 atoms and an area of 107 Å², with sides of 10.6 and 10.2 Å. It repeats the electrode and the oxide with no vacuum, so it's a shorted capacitor with two interfaces, whose outer planes of metal are 21.5 Å apart. The electrode is 5 atomic planes of bcc Mo(110). It's strained by +2.5% and −1.0% in the plane, to fit the oxide, which has r²SCAN's lattice. The oxide has 6 O atoms beyond its formula for each interface. From interface 1 to 2, its planes of 8 cations have 14, 16, 16, 16, 16, 16, 16 and 14 O atoms before, between and after them. The learned potential PET-MAD annealed its faces from 2200 K, with springs that kept the electrode whole and the layers from mixing. r²SCAN took the lowest of 3 such stacks, tried 14 local disturbances on it (none of the last round lowered it by over 0.06 eV), and relaxed its atoms and period. It is one model, and a real interface has many structures.", "method": "XPS binding energies by ΔSCF in VASP 6.6.1, with plane waves to 420 eV and PAW potentials, in the meta-GGA r²SCAN, the meta-GGA LAK and the GGA PBEsol, each self-consistent. A binding energy is the total energy with one core electron taken from one atom, less the ground state's, with the atoms held. The valence electrons relax about the hole. The hole is spherical and has no spin, and the other core electrons are frozen, so there are no multiplets, spin–orbit splittings, satellites or widths. The structures were relaxed beforehand in our DFT code's r²SCAN. The runs have the one k-point (¼, ¼, 0), 0.2 eV of Gaussian smearing and no spin. The electron goes to the Fermi level, so the cell stays neutral. The hole's periodic images are removed by this study's own model of a Gaussian charge between grounded plates, with the oxide's calculated optical permittivity. The metal's electrons screen the hole, partly on its own atom, whose gain is counted in the bands within about 1 eV of the Fermi level. Holes are made only in the metal and within about 5.5 Å of it, since in so small a cell a further one and its images can pull the oxide's conduction band down to the Fermi level. The defect has the lowest form that a search found near its site, from starts that were built by rule or proposed by learned potentials. It's named as it was built, and its bonds show what it became. Only a few of the added and near atoms have a hole. Most near ones were picked for a bond to an added atom or for the largest change of their potential in our DFT code, so they aren't typical. The Fermi level sets its charge. Its own images are removed by that model too, with the static permittivity and a charge that is fitted to the far atoms' levels. The PAW files are Al_GW, Hf_sv_GW, Mo_sv and O. Where mixing didn't settle, a run went on by direct minimisation, and any error from FEXCP is that first try's.", "known_errors": "Against measurements, this study's HSE06 values (r²SCAN's at metals) were off on average by 0.32 eV (28.4%) in 55 shifts of atoms at interfaces or defects (with the right sign in 50 of the 51 of 0.3 eV or more), 0.33 eV (12.1%) in 16 shifts between layers (with the right sign in 16 of the 16 of 0.3 eV or more) and 0.42 eV (42% of a typical shift of 1 eV) in 38 lines counted from another element's or from a metal's Fermi level. Our marks are 25% with nine right signs in ten for each of the first two groups, and 0.5 eV for the third. By those, the first misses. Without GeO₂'s values, whose miss led us to change Ge's PAW file, the first group was 0.29 eV (26.6%) off, and the first misses. 49 more measured values have no calculated one. A measured peak's assignment to a bonding is itself often inferred, and some were measured on another shell, as Ga's and Ge's 3d. Of the shifts in the first two groups, O's 12 were 0.50 eV (32.1%) off. As a test of the frozen core, HSE06's shifts between gas molecules were set against all-electron ΔSCF in PySCF: Al 2p was, on average over 2 shifts, 0.15 eV (12%) off; O 1s was, on average over 15 shifts, 0.02 eV (1%) off. The oxide's binding energies include this model's interface dipole, and are probably too high: against 18 measurements, such stacks' barriers for electrons in our DFT code's HSE06 were 0.8 eV off on average (25%) with oxidised interfaces and 1.3 eV (42%) with stoichiometric ones, mostly too low. In r²SCAN, in two stacks on Ru, a 4 × 4 mesh of k-points lowered the metal's line by 0.12 to 0.13 eV, which can be most of a metal atom's shift, and six of the oxide's by up to 0.06 eV (6% of a shift of 1 eV). In four stacks, twice the area moved eight of the oxide's lines by −0.07 to +0.12 eV. It raised most those whose hole draws part of an electron into the oxide, as happens where the barrier is low. ", "notes": ["With the defect, O79 lies 1.8 Å from its own site in the clean stack."], "conventions": "A shift is positive where the binding energy is higher, and counts from a layer's mean line in the clean stack: O 1s from that of the monoclinic HfO₂(010). A mean line is that of the layer's regular inner atoms, with their mean initial state and the mean screening of up to three of them. In the oxide they are those 3 to 5.5 Å from the metal, which screens them more than it would a thick film, and so unevenly that this zero is uncertain by a few tenths of an eV. A shift's initial-state part is that of the core's Kohn–Sham level in the ground state, and its final-state part is the rest, which comes from how the hole is screened. Each binding energy is calculated as a difference from the same line in a gas, and put on an absolute scale by the measured Al 2p at 79.33 eV in Al(C₅H₇O₂)₃ (as given in Schaaf, Lawrence Berkeley Laboratory preprint LBL-4176, 1975, on an old scale that is probably about 0.2 eV low) and O 1s at 539.9 eV in H₂O (as given in Huang, J. Chem. Theory Comput., 20, 7990, 2024). A shift uses no measured value. Bader charges are our DFT code's, in r²SCAN, without the hole. Atoms keep their numbers in the clean stack. A depth counts from the plane that divides two layers, which an interface's own atoms can lie on either side of. Added atoms follow the last. A change is an atom's binding energy with the defect, less its own in the clean stack. Places in Å count from the defect's centre, with z across the layers.", "mean_lines_of_the_clean_stack": [{"line": "O 1s", "layer": "monoclinic HfO₂(010)", "inner_atoms": 32, "of_which_a_hole_counts_in_the_mean": 3, "shift_eV": "the zero", "O 1s binding energy from the Fermi level, eV": {"r²SCAN": 531.07, "LAK": 531.02, "PBEsol": 531.17}, "standard_deviation_of_their_initial_state_shifts_in_PBEsol_eV": 0.3, "part of the line that is screening by the other layers, in the continuum model, eV": -0.29}], "the_same_atoms_in_the_clean_stack": [{"atom": "O79", "place": "1.9 Å into the monoclinic HfO₂(010) from the electrode's outer plane at interface 1", "bonds_angstrom": {"Mo64": 2.017, "Hf91": 2.041, "Hf84": 2.05}, "bond_angles_degrees": [106, 116, 134], "bader_charge": -1.29, "O 1s shift, eV": {"r²SCAN": -0.61, "LAK": -0.67, "PBEsol": -0.51}, "parts_of_PBEsol's_shift_eV": {"initial_state": -0.05, "final_state": -0.46}, "O 1s binding energy from the Fermi level, eV": {"r²SCAN": 530.47, "LAK": 530.35, "PBEsol": 530.66}, "its_gain_of_electrons_with_the_hole_in_r²SCAN": -0.02}, {"atom": "O101", "place": "4.4 Å into the monoclinic HfO₂(010) from the electrode's outer plane at interface 1", "bonds_angstrom": {"Hf113": 2.112, "Hf91": 2.154, "Hf111": 2.217, "Hf85": 2.223}, "bader_charge": -1.38, "O 1s shift, eV": {"r²SCAN": 0.3, "LAK": 0.29, "PBEsol": 0.3}, "parts_of_PBEsol's_shift_eV": {"initial_state": 0.21, "final_state": 0.09}, "O 1s binding energy from the Fermi level, eV": {"r²SCAN": 531.37, "LAK": 531.31, "PBEsol": 531.47}, "its_gain_of_electrons_with_the_hole_in_r²SCAN": 0.0}], "with_the_defect": [{"place": "3.3 Å into the monoclinic HfO₂(010) from the electrode's outer plane at interface 1", "new_bonds_angstrom": {"Mo71–O79": 2.08, "O83–Al256": 1.92, "O95–Al256": 1.79, "O101–Al256": 2.06, "O107–Al256": 1.86, "O247–Al256": 1.81}, "atoms_with_a_hole": [{"atom": "Al256", "which": "added", "place": "3.3 Å into the monoclinic HfO₂(010) from the electrode's outer plane at interface 1", "bonds_angstrom": {"O95": 1.786, "O247": 1.809, "O107": 1.861, "O83": 1.916, "O101": 2.06}, "bader_charge": 2.58, "Al 2p binding energy from the Fermi level, eV": {"r²SCAN": 74.8, "LAK": 74.82, "PBEsol": 74.74}, "its_gain_of_electrons_with_the_hole_in_r²SCAN": 0.05}, {"atom": "O79", "which": "4.1 Å from the defect's centre", "place": "1.2 Å outside the electrode's outer plane at interface 1", "bonds_angstrom": {"Hf84": 1.965, "Mo64": 2.005, "Mo71": 2.076}, "bond_angles_degrees": [89, 133, 136], "bader_charge": -1.26, "O 1s shift, eV": {"r²SCAN": -0.22, "LAK": -0.28, "PBEsol": -0.12}, "parts_of_PBEsol's_shift_eV": {"initial_state": 0.52, "final_state": -0.64}, "O 1s binding energy from the Fermi level, eV": {"r²SCAN": 530.86, "LAK": 530.74, "PBEsol": 531.05}, "change_eV": {"r²SCAN": 0.39, "LAK": 0.4, "PBEsol": 0.39}, "parts_of_PBEsol's_change_eV": {"initial_state": 0.57, "final_state": -0.18}}, {"atom": "O101", "which": "bonded to the added Al", "place": "4.4 Å into the monoclinic HfO₂(010) from the electrode's outer plane at interface 1", "bonds_angstrom": {"Al256": 2.06, "Hf113": 2.083, "Hf111": 2.17, "Hf85": 2.226}, "bader_charge": -1.44, "O 1s shift, eV": {"r²SCAN": 0.1, "LAK": 0.1, "PBEsol": 0.12}, "parts_of_PBEsol's_shift_eV": {"initial_state": -0.09, "final_state": 0.21}, "O 1s binding energy from the Fermi level, eV": {"r²SCAN": 531.18, "LAK": 531.12, "PBEsol": 531.28}, "its_gain_of_electrons_with_the_hole_in_r²SCAN": 0.0, "change_eV": {"r²SCAN": -0.19, "LAK": -0.19, "PBEsol": -0.19}, "parts_of_PBEsol's_change_eV": {"initial_state": -0.3, "final_state": 0.11}}], "near_atoms_angstrom": {"Al256": [0.0, 0.0, 0.0], "O95": [1.43, 0.87, 0.63], "O247": [0.71, -1.07, -1.27], "O107": [-1.23, 0.69, 1.21], "O83": [-0.14, 1.32, -1.38], "O101": [0.8, -1.55, 1.1], "O97": [-1.89, -1.8, 0.97], "Hf87": [1.44, 2.53, -0.61], "Hf111": [2.29, -0.31, 2.07], "Hf85": [1.96, -2.53, -0.53], "O103": [0.1, 3.32, 1.01], "Mo61": [0.86, -1.02, -3.28], "Hf113": [-0.42, -2.54, 2.47], "Hf110": [-2.97, -0.34, 2.0], "Mo65": [-1.42, 1.03, -3.17], "Hf115": [-1.16, 2.4, 2.45], "O245": [2.76, 1.39, -1.9], "O79": [-2.21, -2.79, -2.05]}, "PBEsol's initial-state changes of the near atoms' lines, with no hole, eV": {"O95 1s": -0.2, "O247 1s": 0.05, "O107 1s": 0.01, "O83 1s": -0.15, "O101 1s": -0.3, "O97 1s": -0.23, "Hf87 4f": -0.09, "Hf111 4f": -0.12, "Hf85 4f": 0.04, "O103 1s": 0.02, "Mo61 3d": 0.04, "Hf113 4f": 0.06, "Hf110 4f": 0.0, "Mo65 3d": -0.05, "Hf115 4f": 0.15, "O245 1s": -0.01}}], "agreement_of_the_functionals_on_the_changes": {"margin": 0.1, "all methods": {"on_each_atom's_sign": {"agree": 2, "disagree": 0}, "on_each_pair's_order": {"agree": 1, "disagree": 0}}, "LAK against r²SCAN": {"on_each_atom's_sign": {"agree": 2, "disagree": 0}, "on_each_pair's_order": {"agree": 1, "disagree": 0}, "mean_difference": 0.005, "mean_absolute_difference_as_percent_of_the_mean_size": 1.7, "mean_absolute_difference_in_changes_between_atoms_as_percent_of_their_mean_size": 1.7}, "PBEsol against r²SCAN": {"on_each_atom's_sign": {"agree": 2, "disagree": 0}, "on_each_pair's_order": {"agree": 1, "disagree": 0}, "mean_difference": 0.0, "mean_absolute_difference_as_percent_of_the_mean_size": 0.0, "mean_absolute_difference_in_changes_between_atoms_as_percent_of_their_mean_size": 0.0}}, "median minutes for one hole on 32 CPUs, with each functional starting from the last one's orbitals": {"PBEsol": 14.0, "r²SCAN": 8.2, "LAK": 10.9}, "run_times": ["single points of the ground state in VASP, in PBEsol, then r²SCAN, then LAK, 2 runs (255 atoms): 2,354 to 4,019 s each on 32 vCPUs (AMD EPYC).", "single points with a core hole in VASP, in PBEsol, then r²SCAN, then LAK, 8 runs (255 atoms): 1,213 to 2,421 s each on 32 vCPUs (AMD EPYC, Intel Xeon)."]}